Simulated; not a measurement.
{"formula": "Ba5Bi2Sb", "space_group": "Pbam", "property": "Mössbauer parameters", "of": {"nucleus": "121Sb"}, "method": {"name": "r²SCAN+rVV10", "program": "dft", "known_error": "In our tests its isomer shifts missed 16 measured ones by 0.5 mm/s on average, and its quadrupole couplings missed 83 measured ones of various elements, three of them Sb's, by 10% in the median."}, "notes": ["The parameters are for atoms at rest. Velocities are for the γ ray of 37.13 keV. The coupling is eQVzz, for the ground level's tabulated quadrupole moment Q of −543 mb (Stone, IAEA, INDC(NDS)-0833, 2021).", "The hyperfine field rests on the calculated magnetic order, leaves out its orbital and dipolar parts, and isn't given as a value. At Sb in Pd₂MnSb it was 15% too large (Phys. Rev. C 13, OSTI 7362589).", "The isomer shift is against InSb, from the density at the nucleus by a straight line that is fitted to the measured shifts of 16 sites. In our tests that line put InSb itself at +0.47 mm/s, and not at zero. How well it ranks similar crystals hasn't been tested.", "Spin–orbit coupling is left out, which can move the gradients at and beside Bi and Sb. In our tests it moved some heavy elements' by next to nothing, and Bi's in Bi₂Se₃ by over half.", "The gradients are those of the magnetic state, whose order, uneven filling of the orbitals or slight distortion can give a site a gradient or an asymmetry that the structure's symmetry forbids."], "caution": "The crystal's structure or ground state is in some doubt; see the notes after the results.", "structure": {"cell": {"a": 9.318, "b": 14.263, "c": 5.289}, "sites": [["Ba", "2a", 0, 0, 0], ["Ba", "4g", 0.1569, 0.2868, 0], ["Ba", "4h", 0.1981, 0.5804, 0.5], ["Bi", "4h", 0.0726, 0.8299, 0.5], ["Sb", "2c", 0, 0.5, 0]], "relaxed_in": "r²SCAN+rVV10", "starting_structure": "a calculated one from the Alexandria database"}, "values": {"sites": {"Sb": {"isomer_shift_mm_per_s": 0.78, "quadrupole_coupling_mm_per_s": -5.69, "Vzz_1e21_V_per_m2": 13.0, "asymmetry": 0.34, "Vzz_axis": "at 82° to its shortest bond (to Ba)", "contact_hyperfine_field_T": null}}}, "ground_state": {"method": "r²SCAN+rVV10", "program": "dft", "energy_above_hull_meV_per_atom": 31, "magnetic_order": "ferromagnetic", "kind_of_order_is_decided_in_this_method": false}, "notes_on_the_results": {"notes": ["At Sb the calculation gives a contact hyperfine field of +14.5 T, counted as positive along the crystal's net spin moment.", "By Löwdin's projections, Sb's valence shell holds 1.52 s and 3.92 p electrons, of which the p orbital along the axis of Vzz holds 1.26 electrons, and the two across it 1.33 each on average. These counts move charge from anions to cations, so they compare only between sites with like neighbours, and to about 0.03 electron. In our tests an imbalance of under 0.2 electron followed the gradient poorly. In a few test crystals an s electron was worth about −19 mm/s of shift, and a p electron +1.", "The remaining notes are on the crystal's structure and ground state.", "Another structure of this formula, one built by analogy with a form of Ba₅Bi₂As, in space group Pnma, lies 24 meV per atom below the crystal.", "The magnetic order is undecided, since a rougher run with opposed spins, which are slight within the atomic spheres, ended near or below parallel spins and wasn't followed up. DFT often gives a metal weak moments that the real one lacks, so this one's may not be real."]}, "run_times": {"this_property": ["r²SCAN+rVV10 single point with electric field gradients, 2 runs (16 atoms, spin-polarised): 84 s (144 k-points) and 2.3 min (270 k-points) on 16 vCPUs (AMD EPYC).", "r²SCAN+rVV10 single point (16 atoms, 144 k-points, spin-polarised): 91 s on 16 vCPUs (AMD EPYC).", "Together these used 84 vCPU-minutes."]}}